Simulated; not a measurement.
{"material": "amorphous SiO₂/largely crystalline HfO₂ with an oxide layer of 50% Al and 50% Dy", "family": "dipole layers between amorphous silica and largely crystalline hafnia", "design": {"dopant": "Al", "codopant": "Dy", "share": 50}, "added_cations_1e14_per_cm2": {"Al": 3.63, "Dy": 3.63}, "method": "Learned potentials made this structure. NEP89 quenched the two films, and PET-MAD relaxed them, and then, with every mass set to 25 u, melted the middle of the stack at 5000 K, held it at 3200 K for 4.5 ps, cooled it to 1400 K in 9 ps and then to 100 K, and relaxed it. r²SCAN in our DFT code at 500 eV (PAW, Γ point, dipole correction) then relaxed it for up to 12 steps, towards 0.12 eV/Å. Atoms tagged 0 stayed where the potentials put them, and those tagged 2 moved as one body. The undoped stacks' and crystalline oxides' values were calculated beforehand in our DFT code, with the same PAW files. A threshold shift is the vacuum step of a blank, which is the same stack with a layer of HfO₂, less this stack's. The learned potential is poor for open 4f shells, so it melted Y in place of Dy, and only the DFT relaxation tells the two apart. There Dy is trivalent, with its 4f electrons held in the core, so their levels are left out of the gap.", "check_against_measurements": "This method missed its check: for six elements, differences between mean shifts were 0.32 V off, where 0.25 was allowed and predicting no change gives 0.44. That supports a large change's direction, and not its size. The other quantities are unchecked. Measured with Al alone, in other stacks: +40 mV for each 10¹⁴/cm² (Suarez-Segovia et al., IEEE Electron Device Letters), and +0.12 V for 0.56 nm of its oxide (Zheng et al., IEEE Transactions on Electron Devices, 2022). Measured with Dy alone, in other stacks: about −0.25 V from a 1 nm cap, of which an unknown share reached the interface (Van Elshocht et al., Journal of Vacuum Science and Technology B 27, 209, 2009).", "limits": "There is no silicon channel, gate metal or fixed charge, and the layer was put at the interface by hand. The potentials have no explicit long-range electrostatics. PET-MAD's energies favour large dipoles more than r²SCAN's do, so it probably exaggerates differences between layers. The slab's free faces can set its gap. The melt's height is fixed by an assumed volume for each oxide, which the added thickness mostly repeats.", "note": "This is one small glass. Its step scatters from glass to glass by 0.6 to 1.2 V, depending on the layer, so only the mean of many is a prediction. A state's shares are as our DFT code divides it among the atoms, and another division would give other shares.", "caution": "Some of these results are doubtful; see the notes after them.", "zero_of_the_shifts": "The blank only adds HfO₂ to HfO₂, which should shift nothing, yet its vacuum step lies 0.26 ± 0.05 V from that of the stack with no layer, for an unknown cause. So the zero of these shifts is unsure by about that much, and those from the blank were mostly more negative than the measured ones. This layer's mean shift is negative from the blank and positive from the stack with no layer, so the calculation doesn't show which way it moves a threshold.", "threshold_shift_of_all_cells_V": {"mean": -0.203, "standard_error": 0.077, "cells": 127, "mean_from_the_stack_with_no_layer": 0.067}, "r2SCAN": {"vacuum_step_hafnia_less_silica_eV": -1.952, "slab_gap_eV": 3.973, "highest_filled_state_shares": {"O": 0.94, "Si": 0.03, "Hf": 0.02, "Dy": 0.01, "Al": 0.0}, "lowest_empty_state_shares": {"O": 0.38, "Si": 0.0, "Hf": 0.61, "Dy": 0.0, "Al": 0.0}, "threshold_shift_V": 0.029, "largest_force_left_eV_per_angstrom": 0.167, "dopants": {"Al": {"effective_coordination_number": 4.34, "oxygen_bond_angstrom": 1.813, "share_of_its_oxygens_on_Si": 0.19, "share_of_its_oxygens_on_Hf": 0.88}, "Dy": {"effective_coordination_number": 5.05, "oxygen_bond_angstrom": 2.245, "share_of_its_oxygens_on_Si": 0.22, "share_of_its_oxygens_on_Hf": 0.83}}, "Si_O_Si_bridges": 43, "oxygens_on_one_Si": 10, "O_O_bonds": 0}, "structure_from_the_learned_potentials": {"cell_angstrom": [10.5, 10.5, 29.0], "elements": "O O O O O Si O Si O O O O Si O Si O Si O Si O O O O Si O Si Si Si O Si O O O Si O Si Si O Si Si O O Si O O Si O Si O O O O O O O Si Si O O O O Si O O O O O O Si O O Si O O O O Hf O Hf Hf Hf Hf O O O O O O O Hf O O O O O O Hf O Hf Hf O O O O O O Hf O O O O Hf O Hf O O O Hf O Hf O O O O Hf O O O O O Hf Hf Hf O O Hf Hf O O Hf O Hf Hf Hf Dy Al O O O Al O O Al Dy O O O Dy O Dy O O Al O", "tags": "11101000101010011001111111101001000111111101001000110011101000000100001011211122222121222121112122121111212211212121222222112212221211111211211211111111111111111111", "positions_angstrom": [[3.394, 2.234, 9.779], [2.673, 7.527, 9.7], [9.606, 5.187, 12.485], [7.817, 4.798, 7.949], [9.357, 1.206, 9.347], [1.522, 1.25, 6.198], [5.402, 3.393, 7.692], [4.64, 0.647, 6.329], [2.964, 6.091, 11.86], [2.52, 8.545, 5.378], [1.271, 5.954, 14.731], [1.077, 5.396, 6.679], [4.148, 0.806, 9.335], [9.558, 6.74, 7.91], [8.636, 4.002, 6.793], [7.048, 2.424, 10.251], [1.021, 7.291, 15.539], [3.071, 0.876, 6.084], [10.462, 2.067, 8.551], [9.193, 9.155, 13.23], [5.119, 7.041, 10.596], [7.598, 6.784, 9.678], [0.882, 8.656, 14.654], [10.152, 4.236, 11.232], [0.192, 0.666, 14.3], [8.121, 5.506, 13.085], [10.098, 9.68, 14.475], [1.106, 8.886, 6.095], [9.401, 2.806, 11.472], [4.436, 5.568, 5.697], [0.708, 10.421, 5.635], [0.824, 2.886, 9.604], [4.964, 9.688, 5.696], [10.241, 6.297, 6.491], [1.336, 2.779, 5.592], [6.31, 1.306, 11.273], [3.621, 6.406, 10.438], [6.97, 5.59, 11.922], [2.004, 2.558, 10.673], [7.729, 8.462, 13.36], [2.947, 4.049, 17.294], [9.612, 5.019, 9.916], [2.011, 4.146, 6.225], [7.108, 8.189, 11.889], [1.316, 8.785, 7.722], [4.153, 4.334, 8.177], [1.829, 1.383, 11.697], [5.995, 3.208, 6.168], [0.04, 7.7, 5.713], [4.352, 5.691, 7.318], [8.039, 6.907, 13.97], [5.721, 1.906, 12.589], [7.597, 3.036, 6.062], [9.241, 5.176, 5.823], [2.97, 10.19, 9.317], [8.501, 1.745, 10.619], [6.66, 6.92, 10.987], [9.753, 3.099, 7.534], [3.871, 4.949, 9.662], [5.626, 4.54, 5.303], [3.855, 8.33, 7.617], [4.02, 8.399, 5.987], [4.667, 7.1, 5.251], [5.421, 1.825, 5.564], [1.115, 1.322, 7.743], [5.221, 0.423, 10.472], [2.792, 3.655, 7.578], [5.012, 0.698, 7.913], [2.661, 8.774, 8.639], [3.067, 4.83, 5.183], [10.358, 7.31, 16.654], [8.626, 5.834, 8.878], [6.168, 8.302, 19.611], [9.123, 3.976, 16.333], [2.403, 2.0, 23.816], [5.431, 4.28, 16.192], [3.746, 5.556, 16.367], [5.023, 0.434, 17.512], [7.652, 8.398, 23.389], [2.401, 5.812, 22.294], [0.652, 8.399, 23.392], [0.652, 3.147, 23.391], [7.652, 6.925, 22.001], [8.165, 2.396, 19.142], [0.651, 9.649, 21.807], [2.482, 5.963, 20.113], [0.653, 1.676, 22.001], [5.903, 7.253, 23.815], [0.653, 4.399, 21.808], [2.277, 4.893, 13.298], [9.4, 9.692, 23.762], [3.566, 8.75, 18.775], [0.5, 4.802, 18.753], [4.74, 6.432, 17.84], [9.401, 2.0, 23.815], [9.443, 6.383, 20.202], [4.153, 8.398, 23.392], [7.651, 1.675, 22.001], [7.708, 0.134, 19.281], [5.901, 5.811, 22.293], [6.044, 5.773, 20.182], [2.717, 1.609, 16.042], [8.901, 8.865, 18.812], [0.88, 3.302, 14.049], [2.402, 7.251, 23.817], [8.11, 1.546, 14.623], [5.901, 0.562, 22.29], [9.402, 7.251, 23.816], [5.943, 0.644, 20.161], [1.015, 7.971, 19.144], [4.15, 4.397, 21.81], [0.563, 9.91, 19.716], [7.651, 9.648, 21.805], [9.771, 2.564, 14.954], [4.15, 9.648, 21.808], [3.141, 1.729, 18.54], [2.399, 9.693, 23.765], [2.401, 0.562, 22.292], [0.652, 6.926, 22.002], [9.402, 0.563, 22.29], [5.902, 2.002, 23.816], [5.901, 4.443, 23.767], [0.79, 2.206, 18.927], [5.242, 3.206, 18.813], [7.652, 3.147, 23.392], [4.152, 1.675, 22.002], [1.322, 10.106, 17.75], [4.152, 6.924, 22.005], [7.65, 4.398, 21.808], [2.399, 4.442, 23.768], [4.435, 2.364, 16.994], [9.402, 5.812, 22.292], [7.716, 6.995, 19.295], [2.306, 0.183, 20.249], [7.826, 4.939, 18.509], [4.194, 0.152, 19.268], [4.513, 7.146, 19.606], [9.401, 4.441, 23.764], [5.446, 1.778, 15.312], [6.897, 0.394, 15.538], [5.902, 9.693, 23.764], [6.806, 3.761, 19.735], [9.751, 3.307, 18.159], [4.152, 3.147, 23.392], [5.456, 3.535, 13.896], [9.034, 8.394, 17.059], [7.611, 4.401, 14.139], [7.703, 7.242, 17.269], [9.11, 9.554, 15.769], [2.103, 8.51, 17.829], [0.005, 1.962, 16.698], [9.467, 0.461, 20.204], [0.669, 6.309, 19.695], [2.213, 1.559, 13.821], [1.314, 4.048, 11.484], [6.741, 9.263, 14.351], [7.629, 0.352, 17.395], [2.385, 3.687, 19.401], [3.943, 5.456, 14.412], [7.426, 5.297, 16.263], [7.799, 0.55, 11.487], [3.401, 3.259, 13.206], [1.583, 1.389, 17.421], [2.416, 7.417, 16.495]]}, "structure_after_r2SCAN": {"cell_angstrom": [10.5, 10.5, 29.0], "elements": "O O O O O Si O Si O O O O Si O Si O Si O Si O O O O Si O Si Si Si O Si O O O Si O Si Si O Si Si O O Si O O Si O Si O O O O O O O Si Si O O O O Si O O O O O O Si O O Si O O O O Hf O Hf Hf Hf Hf O O O O O O O Hf O O O O O O Hf O Hf Hf O O O O O O Hf O O O O Hf O Hf O O O Hf O Hf O O O O Hf O O O O O Hf Hf Hf O O Hf Hf O O Hf O Hf Hf Hf Dy Al O O O Al O O Al Dy O O O Dy O Dy O O Al O", "tags": "11101000101010011001111111101001000111111101001000110011101000000100001011211122222121222121112122121111212211212121222222112212221211111211211211111111111111111111", "positions_angstrom": [[3.433, 2.246, 9.756], [2.735, 7.543, 9.721], [9.777, 5.226, 12.428], [7.817, 4.798, 7.949], [9.353, 1.223, 9.351], [1.522, 1.25, 6.198], [5.402, 3.393, 7.692], [4.64, 0.647, 6.329], [3.013, 6.108, 11.883], [2.52, 8.545, 5.378], [1.534, 5.961, 14.841], [1.077, 5.396, 6.679], [4.169, 0.803, 9.334], [9.558, 6.74, 7.91], [8.636, 4.002, 6.793], [7.07, 2.445, 10.319], [1.382, 7.362, 15.577], [3.071, 0.876, 6.084], [10.462, 2.067, 8.551], [9.427, 9.128, 13.174], [5.189, 7.013, 10.698], [7.631, 6.767, 9.73], [1.212, 8.625, 14.551], [10.258, 4.234, 11.178], [0.472, 0.638, 14.218], [8.319, 5.504, 13.096], [10.409, 9.628, 14.386], [1.106, 8.886, 6.095], [9.456, 2.832, 11.483], [4.436, 5.568, 5.697], [0.708, 10.421, 5.635], [0.828, 2.874, 9.624], [4.964, 9.688, 5.696], [10.241, 6.297, 6.491], [1.336, 2.779, 5.592], [6.354, 1.269, 11.29], [3.677, 6.417, 10.463], [7.09, 5.58, 12.006], [2.052, 2.57, 10.666], [7.959, 8.459, 13.399], [3.368, 4.077, 17.304], [9.647, 4.998, 9.878], [2.011, 4.146, 6.225], [7.229, 8.168, 11.973], [1.316, 8.785, 7.722], [4.153, 4.334, 8.177], [1.93, 1.398, 11.7], [5.995, 3.208, 6.168], [0.04, 7.7, 5.713], [4.352, 5.691, 7.318], [8.267, 6.895, 13.999], [5.768, 1.795, 12.639], [7.597, 3.036, 6.062], [9.241, 5.176, 5.823], [2.981, 10.194, 9.315], [8.538, 1.771, 10.645], [6.738, 6.908, 11.072], [9.753, 3.099, 7.534], [3.905, 4.97, 9.664], [5.626, 4.54, 5.303], [3.855, 8.33, 7.617], [4.02, 8.399, 5.987], [4.667, 7.1, 5.251], [5.421, 1.825, 5.564], [1.115, 1.322, 7.743], [5.265, 0.416, 10.453], [2.792, 3.655, 7.578], [5.012, 0.698, 7.913], [2.661, 8.774, 8.639], [3.067, 4.83, 5.183], [10.832, 7.541, 16.777], [8.626, 5.834, 8.878], [6.81, 8.28, 19.64], [9.54, 3.955, 16.326], [2.925, 1.924, 23.822], [5.787, 4.314, 16.149], [4.122, 5.588, 16.356], [5.608, 0.498, 17.457], [8.175, 8.322, 23.395], [2.924, 5.735, 22.3], [1.175, 8.323, 23.397], [1.175, 3.071, 23.397], [8.175, 6.848, 22.007], [8.644, 2.332, 19.055], [1.174, 9.573, 21.812], [3.006, 5.9, 20.124], [1.176, 1.6, 22.007], [6.426, 7.177, 23.821], [1.175, 4.323, 21.814], [2.451, 4.876, 13.341], [9.923, 9.616, 23.768], [4.138, 8.772, 18.723], [1.004, 4.779, 18.73], [5.185, 6.446, 17.837], [9.924, 1.924, 23.821], [10.001, 6.225, 20.236], [4.676, 8.321, 23.398], [8.174, 1.599, 22.007], [8.114, -0.377, 19.487], [6.424, 5.735, 22.299], [6.545, 5.73, 20.173], [3.105, 1.624, 16.018], [9.518, 8.6, 19.014], [1.166, 3.277, 14.057], [2.924, 7.175, 23.823], [8.387, 1.505, 15.072], [6.424, 0.486, 22.296], [9.925, 7.175, 23.822], [6.419, 0.554, 20.173], [1.629, 7.933, 19.203], [4.673, 4.321, 21.816], [1.053, 9.848, 19.727], [8.174, 9.572, 21.811], [10.094, 2.475, 15.002], [4.673, 9.571, 21.814], [3.609, 1.714, 18.495], [2.922, 9.616, 23.771], [2.924, 0.486, 22.298], [1.175, 6.85, 22.008], [9.925, 0.487, 22.296], [6.424, 1.926, 23.822], [6.424, 4.367, 23.773], [1.246, 2.179, 18.921], [5.738, 3.152, 18.766], [8.174, 3.071, 23.397], [4.675, 1.599, 22.008], [1.818, 10.092, 17.776], [4.674, 6.848, 22.011], [8.172, 4.322, 21.814], [2.922, 4.366, 23.774], [4.838, 2.425, 16.925], [9.925, 5.736, 22.298], [8.301, 6.817, 19.307], [2.822, 0.149, 20.252], [8.33, 4.833, 18.528], [4.675, 0.184, 19.212], [5.066, 7.14, 19.596], [9.924, 4.365, 23.77], [5.801, 1.792, 15.293], [7.128, 0.259, 15.786], [6.425, 9.617, 23.77], [7.308, 3.606, 19.727], [10.202, 3.29, 18.14], [4.675, 3.071, 23.398], [5.708, 3.526, 13.865], [9.336, 8.54, 17.133], [7.895, 4.36, 14.145], [8.207, 7.152, 17.315], [9.471, 9.497, 15.683], [2.608, 8.502, 17.824], [0.42, 1.911, 16.704], [9.898, 0.334, 20.206], [1.212, 6.271, 19.682], [2.53, 1.549, 13.768], [1.422, 4.041, 11.464], [7.011, 9.273, 14.43], [8.05, -0.45, 17.539], [2.832, 3.657, 19.394], [4.184, 5.4, 14.41], [7.83, 5.252, 16.272], [7.86, 0.551, 11.497], [3.624, 3.292, 13.147], [2.011, 1.368, 17.413], [2.868, 7.469, 16.432]]}, "notes_on_the_results": {"known_limit": "Where our DFT code holds a lanthanide's 4f shell in the core, it uses pslibrary's PAW files with an added f projector. That projector was set by agreement with VASP, so a repeat in VASP isn't wholly independent. "}, "run_times": ["melt and quench of 2 cells with the learned potential PET-MAD, 64 runs (164 atoms): 2,225 to 6,183 s each on 4 vCPUs (AMD EPYC, Intel Xeon).", "r²SCAN relaxation in our DFT code, 128 runs (164 atoms): 113 to 864 s each on 16 vCPUs (AMD EPYC, Intel Xeon).", "HSE06 single point in our DFT code, 4 runs (164 atoms): 510 to 821 s each on 16 vCPUs (AMD EPYC, Intel Xeon)."]}